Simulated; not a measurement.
{"material": "amorphous Si₀.₉Al₀.₁O₁.₉₅ on monolayer WS₂", "family": "amorphous insulators on monolayer channels", "design": {"channel": "WS2", "host": "Si", "guest": "Al", "share": 0.1, "nitrogen": 0}, "what": "one periodic stack of amorphous Si₀.₉Al₀.₁O₁.₉₅ and monolayer WS₂, with two interfaces", "formula": "Al4W12H8O88S24Si39", "method": "A stack is periodic, with one perfect trigonal prismatic sheet of 12 formula units between the two faces of a film of the insulator. The film was melted and quenched alone by the learned potential PET-MAD, with every mass set to 25 u, and four hydrogens on each face, which extra anions balance (two H₂O in an oxide). Restraints kept it within 21 Å, the anions apart, and each hydrogen on an anion near its face. That potential, with D3's dispersion, laid the sheet on the film and set the stack's height. Then r²SCAN+rVV10 relaxed its atoms for up to about eight steps at Γ, and r²SCAN at one other k-point lined up the sheet and the film's middle by the potentials at their atoms. The insulator's edges are medians over 6 cells of the glass alone, which PET-MAD quenched and r²SCAN relaxed. They are from PBE0 with 1/ε∞ of exact exchange, in one snapshot of PET-MAD's zero-point and 300 K vibrations. The sheet is cut from the 2H crystal, as r²SCAN+rVV10 relaxes that. Its edges are the free sheet's in HSE06, each moved as spin–orbit coupling moves r²SCAN's. The code is our DFT code, but for the crystal, the spin–orbit shifts and the glass's ε∞, which are VASP's.", "check_against_measurements": {"summary": "This method failed its check, against 20 barriers for holes by photoemission on MoS₂ and WS₂ of one or more layers. A change of insulator was 1.31 eV off (root mean square), where 0.5 was allowed and predicting no change gives 1.28. The values were 1.0 eV off, and the worst, one each of TiO₂ and ZnO, 2.5 eV. Three changes of channel on silica were 0.95 eV off, against 0.57. Six conduction edges by internal photoemission were from 0.4 eV too low to 1.4 eV too high. These figures are from before hydrogen was tethered to the anions in the melt. The channel's gap, which the barrier for electrons subtracts, is unchecked, as are the density, the permittivity and the bonds.", "properties": {}}, "caveats": ["The barriers rest on the dipoles of the film's faces, which the potential and the assumed amount of hydrogen set, and the standard errors leave that out. The potential feels no long-range field, and nothing keeps a film unpolarised. So a stack's barriers are for the film's middle, between faces whose own can differ by 2 eV. An insulator that is grown on a sheet may meet it quite differently, and its screening of the sheet's gap isn't included.", "A stack has a gap if r²SCAN gives it over 0.3 eV at its one k-point. The others are averaged in, and the mean is unsound if they are the majority.", "By our own rule, a cell is partly crystallised if its cations' strongest Bragg peak is over half a perfect crystal's. Glassy ones have 0.15 to 0.4 of it, and some lie between.", "The hybrid's gaps of these glasses can miss those of real films by about 2 eV either way. Silica's is 9.9 eV against a measured 8.9 (Afanas'ev and Stesmans, 2000).", "The quick quench leaves defects in some films, such as molecules of water, or silicon with under four anions."], "against_photoemission": "This very pair wasn't compared. In the check's SiO₂ on monolayer WS₂, the barrier for holes is 0.97 eV above one group's measured value. In the check's SiO₂ on multilayer WS₂, the insulator's conduction edge over the channel's valence edge is 0.59 eV above one group's measured value, and the barrier for holes is 0.85 eV above one group's measured value. This design may miss by another amount.", "this_stack": {"electron_barrier_ev": 3.203, "hole_barrier_ev": 4.03, "r2scan_gap_at_one_k_point_ev": 2.486}, "mean_of_all_stacks": {"electron_barrier_ev": 2.832, "hole_barrier_ev": 4.398, "percent_with_a_gap": 87.5}, "partly_crystallised": false, "strongest_bragg_peak_of_the_cations": 0.219, "closest_pair_across_without_hydrogen": {"atoms": "S–O", "angstrom": 3.0}, "hydrogens_on_no_anion": 0, "oxygens_with_two_or_more_hydrogens": 0, "silicons_with_under_four_anions": 0, "quench_ps": 13.8, "structure_from_learned_potential": {"lattice_angstrom": [[10.97, 0.0, 0.0], [-5.485, 9.5, 0.0], [0.0, 0.0, 26.503]], "sites_fractional": [["W", 0.1612, 0.6693, 0.0683], ["S", 0.8284, 0.3356, 0.009], ["S", 0.8287, 0.3356, 0.127], ["W", 0.3283, 0.0032, 0.0681], ["S", 0.995, 0.6687, 0.0091], ["S", 0.9949, 0.6698, 0.1269], ["W", 0.1625, 0.1689, 0.0679], ["S", 0.8283, 0.8356, 0.0086], ["S", 0.8284, 0.8364, 0.1261], ["W", 0.3284, 0.5022, 0.0676], ["S", 0.9952, 0.1678, 0.0096], ["S", 0.9949, 0.1685, 0.1265], ["W", 0.4947, 0.8363, 0.0679], ["S", 0.1609, 0.5024, 0.0093], ["S", 0.1612, 0.5016, 0.1263], ["W", 0.495, 0.3358, 0.0679], ["S", 0.162, 0.0024, 0.0089], ["S", 0.1611, 0.0023, 0.127], ["W", 0.6619, 0.6693, 0.0676], ["S", 0.3281, 0.3357, 0.0089], ["S", 0.3282, 0.3363, 0.1268], ["W", 0.8274, 0.0017, 0.0675], ["S", 0.4948, 0.6696, 0.0087], ["S", 0.4952, 0.6696, 0.1264], ["W", 0.6614, 0.1692, 0.0679], ["S", 0.3268, 0.8354, 0.0095], ["S", 0.3285, 0.8368, 0.1267], ["W", 0.8279, 0.502, 0.0681], ["S", 0.4949, 0.1692, 0.0088], ["S", 0.4951, 0.1696, 0.1271], ["W", 0.995, 0.8359, 0.0676], ["S", 0.6619, 0.5026, 0.0089], ["S", 0.6615, 0.5035, 0.1269], ["W", 0.9942, 0.335, 0.0678], ["S", 0.6611, 0.0025, 0.0087], ["S", 0.6618, 0.0027, 0.1264], ["O", 0.3812, 0.0254, 0.3656], ["O", 0.8205, 0.9451, 0.7013], ["Si", 0.3998, 0.4291, 0.6163], ["Si", 0.8255, 0.9077, 0.5264], ["O", 0.9379, 0.6122, 0.4978], ["Si", 0.4275, 0.761, 0.2634], ["Si", 0.8903, 0.9657, 0.8628], ["Si", 0.6983, 0.3806, 0.4252], ["O", 0.0915, 0.415, 0.8156], ["O", 0.3307, 0.2175, 0.34], ["O", 0.1609, 0.3057, 0.5177], ["Si", 0.8557, 0.824, 0.7177], ["Si", 0.1594, 0.197, 0.6642], ["O", 0.2678, 0.501, 0.8959], ["Si", 0.7648, 0.8679, 0.3679], ["O", 0.5787, 0.8681, 0.2355], ["Al", 0.9388, 0.2278, 0.7957], ["O", 0.7317, 0.0947, 0.6514], ["O", 0.5385, 0.2075, 0.8074], ["Si", 0.9898, 0.6156, 0.4402], ["O", 0.5335, 0.4129, 0.6306], ["O", 0.373, 0.8538, 0.2941], ["O", 0.8276, 0.8026, 0.8412], ["O", 0.9184, 0.2142, 0.7308], ["O", 0.865, 0.8022, 0.3499], ["Si", 0.3105, 0.2082, 0.2797], ["O", 0.8136, 0.9738, 0.5801], ["Si", 0.1617, 0.9523, 0.7247], ["O", 0.0246, 0.5901, 0.766], ["Si", 0.5906, 0.8642, 0.4511], ["O", 0.8321, 0.7664, 0.5307], ["Si", 0.2949, 0.487, 0.7104], ["O", 0.1712, 0.0609, 0.6809], ["O", 0.2631, 0.2729, 0.618], ["O", 0.6323, 0.4811, 0.4392], ["Si", 0.7294, 0.1654, 0.4889], ["O", 0.2367, 0.7218, 0.6027], ["O", 0.7477, 0.4696, 0.6852], ["Si", 0.866, 0.5968, 0.6519], ["Si", 0.4273, 0.1876, 0.3793], ["O", 0.2867, 0.047, 0.7636], ["O", 0.47, 0.4869, 0.3671], ["Si", 0.6911, 0.0113, 0.5895], ["O", 0.4103, 0.4853, 0.56], ["O", 0.8707, 0.7416, 0.6695], ["O", 0.3554, 0.2816, 0.8145], ["Si", 0.4688, 0.4284, 0.4242], ["O", 0.8726, 0.0426, 0.2408], ["O", 0.3933, 0.2544, 0.4288], ["Si", 0.1141, 0.6486, 0.7118], ["O", 0.7607, 0.9647, 0.8933], ["O", 0.6948, 0.1228, 0.5486], ["O", 0.0146, 0.0002, 0.9042], ["O", 0.2185, 0.5822, 0.7137], ["Si", 0.6375, 0.1389, 0.8022], ["O", 0.6294, 0.7914, 0.4041], ["O", 0.182, 0.819, 0.7103], ["O", 0.3436, 0.0777, 0.2687], ["O", 0.8992, 0.2336, 0.4844], ["O", 0.0069, 0.1653, 0.3273], ["Si", 0.1045, 0.588, 0.8159], ["Si", 0.2682, 0.6964, 0.4771], ["Si", 0.3911, 0.4864, 0.3151], ["O", 0.3863, 0.5305, 0.6586], ["O", 0.7932, 0.2285, 0.8227], ["O", 0.4589, 0.9299, 0.6816], ["Si", 0.8736, 0.1053, 0.6858], ["Si", 0.024, 0.1148, 0.3828], ["O", 0.1359, 0.8569, 0.3212], ["O", 0.3911, 0.4789, 0.4624], ["O", 0.1545, 0.1491, 0.2551], ["O", 0.0983, 0.019, 0.3817], ["Si", 0.3078, 0.9511, 0.3114], ["Si", 0.583, 0.3622, 0.6795], ["O", 0.5017, 0.3656, 0.73], ["O", 0.26, 0.5774, 0.5147], ["O", 0.3498, 0.9768, 0.5879], ["O", 0.066, 0.8167, 0.5683], ["O", 0.6748, 0.8537, 0.4992], ["O", 0.4319, 0.8316, 0.9019], ["O", 0.1985, 0.315, 0.7088], ["O", 0.0044, 0.8889, 0.7483], ["O", 0.1374, 0.6154, 0.4374], ["O", 0.2285, 0.4312, 0.3298], ["O", 0.6452, 0.1004, 0.7442], ["O", 0.8408, 0.5787, 0.5917], ["O", 0.8634, 0.4809, 0.4107], ["Si", 0.0305, 0.8553, 0.3658], ["O", 0.9635, 0.0358, 0.4992], ["Si", 0.5875, 0.0819, 0.6881], ["O", 0.5452, 0.8741, 0.5954], ["O", 0.951, 0.087, 0.8199], ["O", 0.3988, 0.3817, 0.2698], ["O", 0.6896, 0.283, 0.4727], ["Al", 0.397, 0.8647, 0.622], ["Si", 0.3035, 0.4585, 0.5139], ["O", 0.3865, 0.5099, 0.762], ["Si", 0.2212, 0.8339, 0.5659], ["Si", 0.73, 0.8957, 0.2568], ["O", 0.9958, 0.2921, 0.9085], ["O", 0.863, 0.0091, 0.3997], ["Si", 0.6807, 0.6988, 0.8112], ["Si", 0.0276, 0.2008, 0.4835], ["O", 0.046, 0.3167, 0.2451], ["Si", 0.1031, 0.4323, 0.8798], ["O", 0.3005, 0.6734, 0.2235], ["O", 0.5434, 0.9851, 0.8319], ["O", 0.0202, 0.7596, 0.4126], ["O", 0.2504, 0.7337, 0.8194], ["O", 0.5615, 0.2067, 0.671], ["Al", 0.3577, 0.8894, 0.8512], ["Si", 0.3683, 0.1395, 0.8125], ["Al", 0.5956, 0.8796, 0.8682], ["O", 0.5679, 0.7417, 0.8304], ["O", 0.7455, 0.7629, 0.2385], ["O", 0.2433, 0.81, 0.5063], ["Si", 0.463, 0.4219, 0.7808], ["O", 0.7235, 0.7191, 0.7519], ["O", 0.4217, 0.7753, 0.4511], ["O", 0.3148, 0.0223, 0.8576], ["O", 0.7135, 0.9057, 0.3167], ["O", 0.0041, 0.5875, 0.6665], ["O", 0.6417, 0.0323, 0.4506], ["O", 0.4553, 0.6474, 0.2939], ["O", 0.5968, 0.5261, 0.8161], ["O", 0.0913, 0.2312, 0.426], ["O", 0.601, 0.2787, 0.3782], ["Si", 0.9197, 0.6914, 0.5464], ["Si", 0.0175, 0.1653, 0.2668], ["O", 0.0514, 0.5499, 0.8755], ["O", 0.0015, 0.1539, 0.6467], ["H", 0.8255, 0.7584, 0.2509], ["H", 0.2942, 0.5902, 0.2088], ["H", 0.978, 0.3159, 0.222], ["H", 0.1672, 0.4359, 0.3047], ["H", 0.0227, 0.2268, 0.9219], ["H", 0.335, 0.5271, 0.8686], ["H", 0.3776, 0.7419, 0.9186], ["H", 0.0999, 0.0057, 0.8919]]}, "structure_after_r2scan": {"lattice_angstrom": [[10.97, 0.0, 0.0], [-5.485, 9.5, 0.0], [0.0, 0.0, 26.503]], "sites_fractional": [["W", 0.1559, 0.67, 0.0678], ["S", 0.8229, 0.3363, 0.0079], ["S", 0.8231, 0.3361, 0.1265], ["W", 0.3232, 0.0036, 0.0676], ["S", 0.9898, 0.6698, 0.0081], ["S", 0.9892, 0.6699, 0.1268], ["W", 0.1571, 0.1695, 0.0675], ["S", 0.8233, 0.836, 0.0076], ["S", 0.8231, 0.8365, 0.126], ["W", 0.323, 0.5027, 0.067], ["S", 0.9899, 0.1681, 0.0088], ["S", 0.9893, 0.1687, 0.1262], ["W", 0.4894, 0.8366, 0.0674], ["S", 0.1557, 0.5034, 0.0083], ["S", 0.1556, 0.5017, 0.1261], ["W", 0.4899, 0.3367, 0.0672], ["S", 0.1573, 0.0032, 0.0083], ["S", 0.1563, 0.0029, 0.1269], ["W", 0.6568, 0.6697, 0.067], ["S", 0.3229, 0.336, 0.0079], ["S", 0.3234, 0.3367, 0.1266], ["W", 0.8223, 0.002, 0.067], ["S", 0.4896, 0.67, 0.0079], ["S", 0.4902, 0.6695, 0.1262], ["W", 0.6564, 0.1698, 0.0672], ["S", 0.3216, 0.8364, 0.0088], ["S", 0.3233, 0.8375, 0.1268], ["W", 0.823, 0.5031, 0.0673], ["S", 0.4896, 0.1697, 0.0081], ["S", 0.4903, 0.1705, 0.1267], ["W", 0.9898, 0.8366, 0.0672], ["S", 0.6567, 0.5029, 0.0079], ["S", 0.6565, 0.5035, 0.1265], ["W", 0.9891, 0.3356, 0.0671], ["S", 0.6556, 0.0029, 0.0079], ["S", 0.6566, 0.0034, 0.1262], ["O", 0.3816, 0.0247, 0.3664], ["O", 0.8256, 0.9491, 0.7011], ["Si", 0.4021, 0.429, 0.6166], ["Si", 0.8266, 0.9073, 0.5268], ["O", 0.9391, 0.6116, 0.498], ["Si", 0.4282, 0.7599, 0.2641], ["Si", 0.8914, 0.9658, 0.8611], ["Si", 0.6983, 0.3796, 0.4258], ["O", 0.0952, 0.4158, 0.8141], ["O", 0.3294, 0.2157, 0.3411], ["O", 0.1606, 0.3059, 0.5188], ["Si", 0.8583, 0.8264, 0.7176], ["Si", 0.1601, 0.1971, 0.664], ["O", 0.2722, 0.4996, 0.8946], ["Si", 0.7666, 0.8683, 0.3686], ["O", 0.5795, 0.8668, 0.2365], ["Al", 0.94, 0.229, 0.7944], ["O", 0.7323, 0.0937, 0.6512], ["O", 0.5408, 0.2073, 0.8058], ["Si", 0.9904, 0.614, 0.4403], ["O", 0.5364, 0.4132, 0.6304], ["O", 0.3742, 0.8541, 0.2945], ["O", 0.8294, 0.8017, 0.8406], ["O", 0.9195, 0.219, 0.7294], ["O", 0.867, 0.803, 0.3504], ["Si", 0.3113, 0.2081, 0.2808], ["O", 0.8138, 0.9717, 0.581], ["Si", 0.1623, 0.9525, 0.7247], ["O", 0.0252, 0.5903, 0.7661], ["Si", 0.5915, 0.8633, 0.4513], ["O", 0.8316, 0.7651, 0.5307], ["Si", 0.2957, 0.4866, 0.7107], ["O", 0.1683, 0.0591, 0.6807], ["O", 0.2663, 0.2725, 0.6184], ["O", 0.6327, 0.4799, 0.4406], ["Si", 0.7302, 0.1643, 0.4888], ["O", 0.238, 0.7245, 0.6025], ["O", 0.7502, 0.4756, 0.6862], ["Si", 0.8689, 0.5997, 0.6521], ["Si", 0.4272, 0.1867, 0.3801], ["O", 0.2894, 0.049, 0.7624], ["O", 0.4727, 0.4859, 0.368], ["Si", 0.6914, 0.0099, 0.5894], ["O", 0.411, 0.4858, 0.5606], ["O", 0.8753, 0.7457, 0.6691], ["O", 0.3581, 0.282, 0.8144], ["Si", 0.4693, 0.4273, 0.4251], ["O", 0.8734, 0.0396, 0.2418], ["O", 0.3938, 0.2533, 0.4297], ["Si", 0.1152, 0.6489, 0.712], ["O", 0.7632, 0.9653, 0.8921], ["O", 0.6959, 0.1215, 0.5486], ["O", 0.0186, 0.0061, 0.9016], ["O", 0.2197, 0.5824, 0.7138], ["Si", 0.6398, 0.1383, 0.802], ["O", 0.6317, 0.79, 0.4051], ["O", 0.1826, 0.8192, 0.7103], ["O", 0.3473, 0.0797, 0.2697], ["O", 0.8997, 0.2321, 0.4843], ["O", 0.0098, 0.1632, 0.328], ["Si", 0.108, 0.588, 0.8154], ["Si", 0.2687, 0.6949, 0.4772], ["Si", 0.3919, 0.4862, 0.3164], ["O", 0.388, 0.5296, 0.6591], ["O", 0.7959, 0.2311, 0.8217], ["O", 0.4577, 0.9332, 0.6812], ["Si", 0.8762, 0.1084, 0.685], ["Si", 0.0259, 0.1139, 0.3836], ["O", 0.1374, 0.8581, 0.3213], ["O", 0.3911, 0.4781, 0.4631], ["O", 0.1558, 0.1476, 0.2557], ["O", 0.0996, 0.0175, 0.3838], ["Si", 0.3097, 0.9518, 0.3118], ["Si", 0.5867, 0.3648, 0.6798], ["O", 0.5018, 0.3657, 0.7295], ["O", 0.2604, 0.5773, 0.5155], ["O", 0.3505, 0.9789, 0.587], ["O", 0.0666, 0.8175, 0.568], ["O", 0.6759, 0.8553, 0.5], ["O", 0.4318, 0.8292, 0.9013], ["O", 0.199, 0.3145, 0.7088], ["O", 0.0056, 0.889, 0.749], ["O", 0.1376, 0.6127, 0.4378], ["O", 0.2302, 0.4301, 0.3326], ["O", 0.6462, 0.0948, 0.7444], ["O", 0.8427, 0.5794, 0.592], ["O", 0.8633, 0.4796, 0.4111], ["Si", 0.0323, 0.8553, 0.3662], ["O", 0.9652, 0.0356, 0.5001], ["Si", 0.5899, 0.0824, 0.6884], ["O", 0.5447, 0.8742, 0.5956], ["O", 0.9477, 0.0843, 0.817], ["O", 0.3989, 0.3813, 0.2712], ["O", 0.6896, 0.2817, 0.4732], ["Al", 0.3972, 0.8679, 0.6217], ["Si", 0.3038, 0.4583, 0.5144], ["O", 0.3867, 0.5094, 0.7623], ["Si", 0.222, 0.8353, 0.5651], ["Si", 0.7302, 0.8937, 0.258], ["O", 0.0016, 0.2893, 0.9064], ["O", 0.8646, 0.0092, 0.4007], ["Si", 0.6821, 0.6996, 0.8105], ["Si", 0.029, 0.2004, 0.4839], ["O", 0.0481, 0.3152, 0.2461], ["Si", 0.108, 0.4312, 0.8786], ["O", 0.3013, 0.6718, 0.2242], ["O", 0.546, 0.9861, 0.8323], ["O", 0.022, 0.7579, 0.4125], ["O", 0.2529, 0.7348, 0.8184], ["O", 0.5698, 0.2111, 0.6717], ["Al", 0.3599, 0.8895, 0.8509], ["Si", 0.3709, 0.1399, 0.8117], ["Al", 0.5968, 0.8793, 0.8684], ["O", 0.5694, 0.7422, 0.8301], ["O", 0.7433, 0.7589, 0.2409], ["O", 0.2439, 0.8095, 0.5059], ["Si", 0.4643, 0.422, 0.7805], ["O", 0.7241, 0.7219, 0.7511], ["O", 0.4227, 0.7737, 0.4516], ["O", 0.3169, 0.0226, 0.8566], ["O", 0.7142, 0.9062, 0.3178], ["O", 0.0059, 0.5882, 0.6665], ["O", 0.6419, 0.0313, 0.4505], ["O", 0.4551, 0.6469, 0.2954], ["O", 0.5994, 0.5268, 0.8152], ["O", 0.0935, 0.2307, 0.4268], ["O", 0.6012, 0.2788, 0.3787], ["Si", 0.9206, 0.6911, 0.5463], ["Si", 0.0183, 0.163, 0.2673], ["O", 0.0563, 0.5488, 0.8749], ["O", 0.0036, 0.1573, 0.6456], ["H", 0.8219, 0.752, 0.2534], ["H", 0.291, 0.5852, 0.2113], ["H", 0.9772, 0.3184, 0.2259], ["H", 0.1663, 0.4324, 0.3082], ["H", 0.0268, 0.2216, 0.9184], ["H", 0.3422, 0.5291, 0.8682], ["H", 0.377, 0.7391, 0.9177], ["H", 0.1026, 0.0066, 0.8905]]}, "definitions": "The barrier for holes is the channel's valence edge less the insulator's, and that for electrons is the insulator's conduction edge less the channel's. By our own rule, the glass's valence edge passes over one filled level for every 20 anions, which in oxides usually puts it 0.2 to 0.7 eV under the highest, and with nitrogen can put it further. Its conduction edge passes over up to as many empty levels that are spread over fewer than ten atoms.", "run_times": ["r²SCAN and HSE06 on the channel in our DFT code, 2 runs (3 to 12 atoms): 22 to 28 s each on 16 vCPUs (AMD EPYC, Intel Xeon).", "melt, quench and vibrations of the glass with PET-MAD, 6 runs (118 atoms): 2,426 to 2,746 s each on 4 vCPUs (AMD EPYC).", "r²SCAN relaxation of the glass in our DFT code, 6 runs (118 atoms): 82 to 181 s each on 16 vCPUs (AMD EPYC, Intel Xeon).", "levels of the glass in our DFT code, once with HSE06 and twice with dielectric-dependent PBE0, 6 runs (118 atoms): 219 to 574 s each on 16 vCPUs (AMD EPYC, Intel Xeon).", "melt and quench of the film with PET-MAD, 16 runs (139 atoms): 1,039 to 2,662 s each on 4 vCPUs (AMD EPYC, Intel Xeon).", "relaxation of the sheet on the film with PET-MAD and D3, 16 runs (175 atoms): 372 to 1,192 s each on 4 vCPUs (AMD EPYC).", "r²SCAN+rVV10 relaxation of the stack in our DFT code, 16 runs (175 atoms): 63 to 124 s each on 16 vCPUs (AMD EPYC, Intel Xeon)."]}